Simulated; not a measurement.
{"formula": "Cr3Pt12Al", "space_group": "P4/mmm", "property": "magnetic moments under pressure", "method": {"name": "r²SCAN, from cells of slightly less and more volume with the shape and atoms relaxed, at 0 K", "program": "dft", "known_error": "In our tests of r²SCAN on three strongly magnetic metals, the net moment's fall with pressure was within 12% of the measured one in two of them, but three times too small in YFe₂, and in 29 crystals whose d ln m/d ln V was 1 or more, another meta-GGA found no magnetic order in half, and typically differed by a factor of two in the rest."}, "notes": ["The values leave out spin–orbit coupling.", "The remaining notes are on the crystal's structure and ground state.", "r²SCAN puts the magnetic metals Cr, Fe and Co too low in energy beside many of their compounds, so one that has been made can seem unstable, most of all where that element is among its competing phases.", "r²SCAN can give a metal moments that are too large, or that the real one lacks, and can choose the wrong order."], "caution": "The crystal's structure or ground state is in some doubt; see the notes after the results.", "values": {"log_moment_slope_with_log_volume": 0.86, "hydrostatic_bulk_modulus_GPa": 240}, "structure": {"cell": {"a": 3.897, "c": 15.572}, "sites": [["Cr", "1a", 0, 0, 0], ["Cr", "2g", 0, 0, 0.2491], ["Pt", "1c", 0.5, 0.5, 0], ["Pt", "1d", 0.5, 0.5, 0.5], ["Pt", "2h", 0.5, 0.5, 0.2507], ["Pt", "4i", 0, 0.5, 0.125], ["Pt", "4i", 0, 0.5, 0.3759], ["Al", "1b", 0, 0, 0.5]], "relaxed_in": "r²SCAN", "starting_structure": "a calculated one from the Alexandria database"}, "ground_state": {"method": "r²SCAN", "program": "dft", "energy_above_hull_meV_per_atom": 6, "magnetic_order": "ferromagnetic", "kind_of_order_is_decided_in_this_method": false}, "notes_on_the_results": {"notes": ["With 2% less and more volume (steps of 0.02 in ln V), and the shape and atoms relaxed, in the same magnetic order, the pressure changes by +5.04 and −4.54 GPa, which is a bulk modulus of 240 GPa. Each 1% of volume changes a by 0.33% and c by 0.33%.", "The integral of the spin density's size, which is 0.70 μB per atom, changes by −1.70% when squeezed and by +1.74% when stretched, so d ln m/d ln V is 0.86. The net moment changes by −0.071 and +0.050 μB per formula unit.", "The remaining notes are on the crystal's structure and ground state.", "The magnetic order is undecided, since the lowest states are too close to rank with confidence."]}, "run_times": {"this_property": ["r²SCAN relaxation in a fixed cell, 7 runs (16 atoms, 392 k-points, spin-polarised): from 38 s (2 steps) to 66 s (3 steps) on 16 vCPUs (Intel Xeon), summing to 6.2 min."]}}